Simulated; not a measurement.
{"material": "amorphous SiO₂/largely crystalline HfO₂ with an oxide layer of 75% Nb and 25% Mo", "family": "dipole layers between amorphous silica and largely crystalline hafnia", "design": {"dopant": "Mo", "codopant": "Nb", "share": 75}, "added_cations_1e14_per_cm2": {"Mo": 1.81, "Nb": 5.44}, "method": "Learned potentials made this structure. NEP89 quenched the two films, and PET-MAD relaxed them, and then, with every mass set to 25 u, melted the middle of the stack at 5000 K, held it at 3200 K for 4.5 ps, cooled it to 1400 K in 9 ps and then to 100 K, and relaxed it. r²SCAN at 500 eV (PAW, Γ point, dipole correction) then relaxed it for up to 12 steps, towards 0.12 eV/Å. Atoms tagged 0 stayed where the potentials put them, and those tagged 2 moved as one body. The undoped stacks' and crystalline oxides' values were calculated beforehand in the DFT code, with the same PAW files. A threshold shift is the vacuum step of a blank, which is the same stack with a layer of HfO₂, less this stack's.", "check_against_measurements": "This method missed its check: for six elements, differences between mean shifts were 0.32 V off, where 0.25 was allowed and predicting no change gives 0.44. That supports a large change's direction, and not its size. The other quantities are unchecked. No measured shift was compared for Mo. No measured shift was compared for Nb.", "limits": "There is no silicon channel, gate metal or fixed charge, and the layer was put at the interface by hand. The potentials have no explicit long-range electrostatics. PET-MAD's energies favour large dipoles more than r²SCAN's do, so it probably exaggerates differences between layers. The slab's free faces can set its gap. The melt's height is fixed by an assumed volume for each oxide, which the added thickness mostly repeats.", "note": "This is one small glass. Its step scatters from glass to glass by 0.6 to 1.2 V, depending on the layer, so only the mean of many is a prediction. A state's shares are as the DFT code divides it among the atoms, and another division would give other shares.", "zero_of_the_shifts": "The blank only adds HfO₂ to HfO₂, which should shift nothing, yet its vacuum step lies 0.26 ± 0.05 V from that of the stack with no layer, for an unknown cause. So the zero of these shifts is unsure by about that much, and those from the blank were mostly more negative than the measured ones. This layer's mean shift is negative from the blank and positive from the stack with no layer, so the calculation doesn't show which way it moves a threshold.", "threshold_shift_of_all_cells_V": {"mean": -0.178, "standard_error": 0.065, "cells": 124, "mean_from_the_stack_with_no_layer": 0.084}, "r2SCAN": {"vacuum_step_hafnia_less_silica_eV": -0.834, "slab_gap_eV": 2.769, "highest_filled_state_shares": {"O": 0.94, "Si": 0.0, "Hf": 0.05, "Mo": 0.0, "Nb": 0.01}, "lowest_empty_state_shares": {"O": 0.39, "Si": 0.01, "Hf": 0.02, "Mo": 0.52, "Nb": 0.07}, "threshold_shift_V": -0.784, "largest_force_left_eV_per_angstrom": 0.101, "dopants": {"Mo": {"effective_coordination_number": 4.14, "oxygen_bond_angstrom": 1.821, "share_of_its_oxygens_on_Si": 0.2, "share_of_its_oxygens_on_Hf": 0.7}, "Nb": {"effective_coordination_number": 5.09, "oxygen_bond_angstrom": 1.942, "share_of_its_oxygens_on_Si": 0.32, "share_of_its_oxygens_on_Hf": 0.65}}, "Si_O_Si_bridges": 41, "oxygens_on_one_Si": 14, "O_O_bonds": 0}, "structure_from_the_learned_potentials": {"cell_angstrom": [10.5, 10.5, 30.0], "elements": "O O O O O O Si Si O Si Si O Si Si O O O Si O O O O O Si O Si O O O O O O Si O O Si Si Si O Si O O O O Si O O O Si O O Si Si Si O Si O O O Si O Si O O O Si O O O Si O O O Hf O Hf O O Hf O O O O O Hf Hf O O O O O O Hf O Hf O O O O Hf O O O O O O Hf Hf Hf Hf O O Hf O O O Hf Hf O O O Hf O O O Hf Hf Hf O Hf O O O Hf Hf O O Hf O O O O O Hf O Mo Mo O O O O Nb O Nb O O O Nb Nb O O O Nb O O O Nb O O O O O O", "tags": "01001011010111000000111110000110010111011001010100001110001000111111111121122112221212221211211211112221111212112222212221212222212112111211211111111111111111111111111111111", "positions_angstrom": [[6.141, 8.973, 7.317], [6.232, 6.617, 12.961], [9.391, 1.949, 9.076], [10.166, 5.298, 6.271], [0.607, 7.667, 9.896], [6.963, 2.756, 8.429], [8.336, 3.209, 9.176], [2.863, 2.182, 17.944], [1.742, 6.793, 5.499], [4.088, 8.624, 10.475], [8.683, 5.002, 6.877], [8.695, 0.323, 11.13], [8.947, 4.278, 11.821], [1.264, 10.139, 13.167], [5.403, 3.307, 6.471], [3.148, 7.397, 7.675], [1.824, 9.548, 8.0], [3.17, 6.574, 6.271], [3.683, 3.306, 8.449], [4.172, 9.455, 9.066], [4.856, 9.334, 11.699], [4.978, 6.579, 15.464], [7.777, 8.405, 11.754], [3.503, 3.64, 10.012], [4.46, 7.08, 10.226], [0.199, 6.823, 6.021], [8.494, 9.266, 6.593], [4.538, 7.1, 5.542], [6.724, 8.22, 5.021], [3.184, 2.252, 10.774], [8.589, 5.821, 12.188], [7.877, 6.436, 6.655], [0.592, 8.653, 8.587], [10.456, 4.276, 11.296], [10.077, 9.801, 9.07], [9.024, 0.409, 9.545], [1.252, 7.831, 11.368], [7.961, 9.941, 12.274], [7.638, 0.006, 8.831], [7.363, 6.835, 11.821], [2.59, 8.633, 11.021], [3.407, 5.007, 6.522], [8.854, 4.558, 8.45], [1.427, 6.36, 12.053], [5.357, 8.448, 5.96], [4.099, 1.338, 18.733], [4.016, 9.436, 6.302], [2.104, 3.696, 12.648], [8.147, 7.855, 5.811], [7.968, 3.675, 6.191], [6.979, 1.038, 6.484], [7.304, 10.127, 7.304], [2.6, 2.17, 12.288], [5.373, 5.791, 9.914], [6.61, 0.163, 12.868], [4.506, 4.257, 7.438], [0.11, 7.644, 7.423], [5.345, 5.358, 8.351], [2.894, 6.393, 17.245], [3.329, 9.028, 7.75], [9.567, 7.525, 5.043], [6.842, 2.643, 6.819], [8.007, 3.601, 10.699], [8.835, 3.281, 13.087], [1.541, 5.284, 19.391], [8.025, 3.221, 14.469], [2.253, 4.66, 10.202], [8.547, 9.294, 16.274], [6.839, 6.265, 10.391], [1.442, 4.794, 11.594], [10.402, 6.657, 17.078], [1.386, 1.073, 12.382], [10.364, 3.626, 24.977], [5.016, 6.528, 20.835], [1.694, 8.191, 15.625], [10.362, 10.317, 23.451], [5.112, 9.198, 23.164], [4.682, 9.809, 15.029], [7.038, 4.178, 19.544], [5.112, 6.476, 22.965], [5.113, 3.947, 23.155], [6.86, 3.627, 24.974], [3.308, 0.012, 21.338], [8.612, 9.202, 23.159], [4.987, 1.275, 20.842], [6.862, 5.065, 23.445], [10.365, 6.433, 24.917], [10.36, 1.183, 24.928], [8.72, 5.316, 19.358], [1.611, 9.197, 23.16], [10.344, 5.371, 21.336], [2.437, 1.236, 16.69], [1.611, 7.724, 24.548], [4.398, 7.542, 19.165], [2.743, 9.975, 15.827], [8.613, 3.952, 23.162], [6.962, 5.825, 16.884], [10.366, 7.918, 20.934], [6.872, 5.3, 21.288], [7.022, 9.351, 19.359], [5.12, 1.226, 22.967], [8.612, 6.479, 22.962], [3.359, 8.873, 24.979], [6.825, 7.797, 20.716], [5.45, 5.319, 19.095], [8.814, 10.469, 19.319], [0.062, 4.085, 19.622], [1.612, 2.478, 24.553], [8.636, 6.75, 20.817], [5.112, 7.726, 24.551], [8.059, 1.689, 15.073], [6.518, 8.159, 17.725], [10.364, 5.063, 23.445], [3.363, 6.43, 24.92], [1.617, 6.474, 22.962], [10.36, 8.874, 24.976], [3.362, 10.311, 23.45], [8.341, 7.328, 17.008], [6.861, 6.433, 24.919], [6.862, 8.875, 24.977], [8.613, 1.231, 22.967], [1.75, 1.499, 20.886], [1.614, 3.945, 23.158], [7.023, 0.109, 21.244], [3.363, 3.624, 24.976], [3.363, 5.063, 23.446], [8.611, 7.729, 24.547], [5.114, 2.479, 24.549], [3.365, 1.182, 24.92], [8.692, 1.367, 20.829], [1.608, 1.224, 22.97], [8.765, 8.0, 19.022], [6.598, 2.548, 20.573], [6.862, 10.317, 23.452], [5.112, 6.637, 17.522], [10.313, 0.092, 21.283], [3.13, 9.098, 17.57], [8.613, 2.479, 24.554], [3.265, 7.963, 21.187], [10.49, 2.606, 21.022], [6.867, 1.184, 24.928], [1.655, 10.352, 19.582], [3.404, 5.418, 21.349], [1.676, 6.538, 20.868], [3.874, 1.601, 13.159], [1.497, 7.475, 17.246], [5.535, 1.982, 17.355], [8.046, 7.042, 14.987], [6.872, 3.254, 17.554], [8.743, 2.746, 19.159], [1.657, 7.866, 19.225], [3.311, 9.172, 19.7], [1.683, 2.537, 18.994], [10.436, 9.303, 19.522], [6.636, 4.058, 14.36], [3.46, 2.489, 21.086], [5.427, 1.617, 15.723], [4.762, 10.416, 13.297], [9.052, 2.861, 17.157], [9.921, 1.274, 16.795], [0.678, 10.44, 14.697], [0.533, 8.915, 12.374], [9.283, 0.112, 15.329], [8.9, 10.003, 13.584], [10.433, 3.892, 17.57], [8.845, 4.009, 15.625], [6.554, 5.971, 14.758], [5.091, 9.86, 19.814], [2.77, 9.736, 13.6], [3.989, 3.25, 17.374], [0.324, 9.178, 17.697], [4.787, 4.446, 10.64], [6.482, 0.623, 18.06]]}, "structure_after_r2SCAN": {"cell_angstrom": [10.5, 10.5, 30.0], "elements": "O O O O O O Si Si O Si Si O Si Si O O O Si O O O O O Si O Si O O O O O O Si O O Si Si Si O Si O O O O Si O O O Si O O Si Si Si O Si O O O Si O Si O O O Si O O O Si O O O Hf O Hf O O Hf O O O O O Hf Hf O O O O O O Hf O Hf O O O O Hf O O O O O O Hf Hf Hf Hf O O Hf O O O Hf Hf O O O Hf O O O Hf Hf Hf O Hf O O O Hf Hf O O Hf O O O O O Hf O Mo Mo O O O O Nb O Nb O O O Nb Nb O O O Nb O O O Nb O O O O O O", "tags": "01001011010111000000111110000110010111011001010100001110001000111111111121122112221212221211211211112221111212112222212221212222212112111211211111111111111111111111111111111", "positions_angstrom": [[6.141, 8.973, 7.317], [6.399, 6.576, 13.021], [9.391, 1.949, 9.076], [10.166, 5.298, 6.271], [0.657, 7.696, 9.916], [6.963, 2.756, 8.429], [8.341, 3.206, 9.182], [3.297, 2.087, 18.002], [1.742, 6.793, 5.499], [4.173, 8.624, 10.476], [8.683, 5.002, 6.877], [8.778, 0.293, 11.143], [9.053, 4.211, 11.832], [1.476, 10.088, 13.218], [5.403, 3.307, 6.471], [3.148, 7.397, 7.675], [1.824, 9.548, 8.0], [3.17, 6.574, 6.271], [3.683, 3.306, 8.449], [4.172, 9.455, 9.066], [4.976, 9.37, 11.651], [5.288, 6.576, 15.564], [7.952, 8.354, 11.817], [3.58, 3.629, 10.024], [4.569, 7.089, 10.216], [0.199, 6.823, 6.021], [8.494, 9.266, 6.593], [4.538, 7.1, 5.542], [6.724, 8.22, 5.021], [3.277, 2.244, 10.794], [8.702, 5.755, 12.196], [7.877, 6.436, 6.655], [0.592, 8.653, 8.587], [10.551, 4.209, 11.269], [10.077, 9.801, 9.07], [9.03, 0.405, 9.55], [1.331, 7.81, 11.385], [8.13, 9.898, 12.331], [7.638, 0.006, 8.831], [7.488, 6.792, 11.848], [2.692, 8.57, 11.054], [3.407, 5.007, 6.522], [8.854, 4.558, 8.45], [1.459, 6.33, 12.059], [5.357, 8.448, 5.96], [4.528, 1.228, 18.79], [4.016, 9.436, 6.302], [2.2, 3.676, 12.667], [8.147, 7.855, 5.811], [7.968, 3.675, 6.191], [6.979, 1.038, 6.484], [7.304, 10.127, 7.304], [2.735, 2.158, 12.325], [5.455, 5.783, 9.921], [6.768, 0.115, 12.89], [4.506, 4.257, 7.438], [0.11, 7.644, 7.423], [5.345, 5.358, 8.351], [3.267, 6.293, 17.325], [3.329, 9.028, 7.75], [9.567, 7.525, 5.043], [6.842, 2.643, 6.819], [8.066, 3.568, 10.724], [9.01, 3.23, 13.11], [1.994, 5.172, 19.438], [8.329, 3.199, 14.565], [2.351, 4.665, 10.234], [8.927, 9.202, 16.381], [6.926, 6.248, 10.414], [1.518, 4.762, 11.611], [10.772, 6.569, 17.151], [1.55, 1.036, 12.45], [10.842, 3.52, 25.04], [5.486, 6.413, 20.904], [2.068, 8.091, 15.699], [10.841, 10.21, 23.515], [5.591, 9.092, 23.228], [4.939, 9.778, 15.016], [7.499, 4.072, 19.615], [5.59, 6.37, 23.028], [5.592, 3.841, 23.218], [7.339, 3.521, 25.038], [3.778, -0.088, 21.4], [9.091, 9.096, 23.222], [5.454, 1.166, 20.904], [7.341, 4.959, 23.508], [10.843, 6.326, 24.98], [10.839, 1.077, 24.992], [9.164, 5.227, 19.391], [2.09, 9.091, 23.223], [10.805, 5.252, 21.383], [2.829, 1.156, 16.751], [2.09, 7.618, 24.612], [4.811, 7.416, 19.252], [3.078, 9.873, 15.919], [9.092, 3.846, 23.226], [7.314, 5.723, 16.903], [10.812, 7.806, 20.998], [7.355, 5.192, 21.353], [7.48, 9.257, 19.412], [5.598, 1.12, 23.031], [9.091, 6.373, 23.026], [3.838, 8.766, 25.042], [7.28, 7.686, 20.774], [5.908, 5.211, 19.176], [9.276, 10.384, 19.374], [0.516, 3.97, 19.664], [2.091, 2.372, 24.617], [9.087, 6.642, 20.871], [5.59, 7.62, 24.615], [8.395, 1.678, 15.185], [6.923, 8.028, 17.82], [10.843, 4.957, 23.509], [3.841, 6.324, 24.984], [2.095, 6.368, 23.026], [10.839, 8.768, 25.039], [3.841, 10.205, 23.514], [8.704, 7.205, 17.048], [7.34, 6.327, 24.983], [7.341, 8.769, 25.041], [9.092, 1.125, 23.031], [2.22, 1.406, 20.958], [2.093, 3.838, 23.222], [7.497, -0.006, 21.302], [3.842, 3.518, 25.039], [3.842, 4.956, 23.509], [9.09, 7.623, 24.61], [5.592, 2.373, 24.613], [3.843, 1.076, 24.983], [9.152, 1.267, 20.883], [2.087, 1.118, 23.034], [9.204, 7.915, 19.078], [7.068, 2.44, 20.648], [7.341, 10.211, 23.516], [5.48, 6.523, 17.612], [10.77, -0.029, 21.337], [3.574, 9.013, 17.628], [9.091, 2.372, 24.617], [3.69, 7.876, 21.265], [10.943, 2.496, 21.084], [7.345, 1.078, 24.991], [2.11, 10.252, 19.665], [3.873, 5.319, 21.408], [2.14, 6.415, 20.923], [4.033, 1.604, 13.172], [1.871, 7.373, 17.324], [5.966, 1.886, 17.434], [8.323, 7.035, 15.025], [7.302, 3.173, 17.624], [9.192, 2.656, 19.212], [2.08, 7.767, 19.291], [3.758, 9.072, 19.771], [2.13, 2.44, 19.066], [10.884, 9.194, 19.601], [6.932, 4.028, 14.504], [3.935, 2.384, 21.149], [5.84, 1.486, 15.815], [4.921, 10.406, 13.29], [9.457, 2.8, 17.186], [10.263, 1.172, 16.847], [0.924, 10.351, 14.759], [0.684, 8.897, 12.434], [9.568, 0.042, 15.398], [9.067, 10.003, 13.644], [10.867, 3.792, 17.594], [9.235, 3.982, 15.662], [6.833, 5.954, 14.817], [5.543, 9.736, 19.882], [2.99, 9.687, 13.609], [4.427, 3.15, 17.44], [0.782, 9.101, 17.765], [4.88, 4.427, 10.635], [6.92, 0.534, 18.155]]}, "run_times": ["melt and quench of 2 cells with the learned potential PET-MAD, 64 runs (173 atoms): 2,499 to 8,274 s each on 4 vCPUs (AMD EPYC, Intel Xeon).", "r²SCAN relaxation, 127 runs (173 atoms): 129 to 1,338 s each on 16 vCPUs (AMD EPYC, Intel Xeon).", "HSE06 single point, 4 runs (173 atoms): 445 to 1,099 s each on 16 vCPUs (AMD EPYC, Intel Xeon)."]}